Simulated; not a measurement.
{"formula": "Ca4Pd3Au", "space_group": "Pmm2", "property": "Mössbauer parameters", "of": {"nucleus": "197Au"}, "method": {"name": "r²SCAN", "program": "dft", "known_error": "Those of linear gold(I) were 11 to 38% too small, and those of square-planar gold(III) up to 1.9 mm/s off, most of all where the measured one is near zero."}, "notes": ["Spin–orbit coupling is left out, which can move the gradients at and beside Au. In our tests it moved some heavy elements' by next to nothing, and Bi's in Bi₂Se₃ by over half.", "The line was fitted to shifts from −1.47 to +2.45 mm/s, so one outside that range may be further off."], "caution": "The crystal's structure or ground state is in some doubt; see the notes after the results.", "structure": {"cell": {"a": 3.957, "b": 4.426, "c": 10.836}, "sites": [["Ca", "1a", 0, 0, 0], ["Ca", "1b", 0, 0.5, 0.2892], ["Ca", "1c", 0.5, 0, 0.5057], ["Ca", "1d", 0.5, 0.5, 0.7775], ["Pd", "1a", 0, 0, 0.7202], ["Pd", "1b", 0, 0.5, 0.5661], ["Pd", "1c", 0.5, 0, 0.2215], ["Au", "1d", 0.5, 0.5, 0.0653]], "relaxed_in": "r²SCAN", "starting_structure": "a guess, made by putting other elements into another crystal's structure, and relaxing or resizing it with learned potentials"}, "values": {"sites": {"Au": {"isomer_shift_mm_per_s": null, "quadrupole_splitting_mm_per_s": 2.18, "Vzz_1e21_V_per_m2": 20.3, "asymmetry": 0.28, "Vzz_axis": "along a"}}}, "ground_state": {"method": "r²SCAN", "program": "dft", "energy_above_hull_meV_per_atom": 0, "magnetic_order": "none"}, "notes_on_the_results": {"notes": ["The parameters are for atoms at rest. Velocities are for the γ ray of 77.3 keV. The splitting has the sign of eQVzz, for the ground level's tabulated quadrupole moment Q of +547 mb (Stone, IAEA, INDC(NDS)-0833, 2021).", "At Au the isomer shift comes out as +7.05 mm/s.", "By Löwdin's projections in the DFT code, Au's d orbitals hold 9.71 electrons, and dxy + dx²−y² − (dxz + dyz)/2 − dz² is −0.01, with z along the axis of Vzz. These counts move charge from anions to cations, so they compare only between sites with like neighbours, and to about 0.03 electron. A positive imbalance makes Vzz more positive, but uneven p orbitals, which aren't counted, often outweigh it.", "The isomer shift is against a source in Pt, from the density at the nucleus by a straight line that is fitted to the measured shifts of 12 sites. It misses those by nearly a fifth of their range, so the shift isn't given as a value.", "The remaining notes are on the crystal's structure and ground state.", "Learned potentials relaxed some other structures of this formula and put them higher, and DFT didn't calculate them, so one may still be lower."]}, "run_times": {"this_property": ["r²SCAN single point with electric field gradients (8 atoms, 2,100 k-points): 6.7 min on 4 vCPUs (Intel Xeon).", "r²SCAN single point with electric field gradients on a coarser k-mesh as a check (8 atoms, 1,040 k-points): 1.8 min on 4 vCPUs (Intel Xeon).", "r²SCAN single point (8 atoms, 432 k-points): 53 s on 4 vCPUs (AMD EPYC).", "Together these used 37 vCPU-minutes."]}}